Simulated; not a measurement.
{"formula": "Cu3Ag", "space_group": "P-1", "property": "plasma frequency and Fermi velocity", "method": {"name": "r²SCAN", "program": "The DFT code and BoltzTraP2 26.3.1", "known_error": "In our tests on 28 metals, its plasma frequencies missed the measured ones by 13% in the median and were mostly too high, most of all in the magnets Fe and FeSn, at 1.7 and 2.6 times the measured."}, "notes": ["BoltzTraP2 interpolated the bands from 7982 irreducible k-points. The sums over the Fermi surface are at 300 K, without spin–orbit coupling. The plasma frequency is Drude's, unscreened. All electrons are taken to have one mean free path λ, which isn't calculated. Correlations that make electrons heavier are left out."], "caution": "The crystal's structure or ground state is in some doubt; see the notes after the results.", "structure": {"cell": {"a": 4.501, "b": 4.593, "c": 5.367, "alpha": 72.51, "beta": 89.7, "gamma": 78.92}, "sites": [["Cu", "2i", 0.1169, 0.2535, 0.2052], ["Cu", "2i", 0.1323, 0.261, 0.6676], ["Cu", "2i", 0.3705, 0.7617, 0.5582], ["Ag", "2i", 0.3582, 0.7543, 0.067]], "relaxed_in": "r²SCAN", "starting_structure": "a calculated one from the Open Quantum Materials Database"}, "values": {"plasma_frequency_eV": 8.37, "rms_fermi_velocity_1e5_m_per_s": 11.2, "resistivity_times_mean_free_path_1e-16_ohm_m2": 8.04, "lowest_plasma_frequency_eV": 8.06, "highest_plasma_frequency_eV": 8.56, "resistivity_times_mean_free_path_along_best_axis_1e-16_ohm_m2": 7.7, "resistivity_times_mean_free_path_along_worst_axis_1e-16_ohm_m2": 8.64}, "ground_state": {"method": "r²SCAN", "program": "dft", "energy_above_hull_meV_per_atom": 93, "magnetic_order": "none"}, "notes_on_the_results": {"notes": ["The plasma frequency is 8.56 eV at 9° from the normal to the bc plane, 8.46 at 5° from b and 8.06 at 10° from the normal to the ab plane, with a root mean square of 8.37. On their own k-mesh, these sums have 0.28 states per eV and atom at the Fermi level.", "The resistivity times λ is 7.70 × 10⁻¹⁶ Ω m² at 8° from the normal to the bc plane, 7.83 at 5° from b and 8.64 at 10° from the normal to the ab plane, with a harmonic mean of 8.04.", "The remaining notes are on the crystal's structure and ground state.", "Another structure of this formula, one from OQMD in space group P4/nmm, lies 35 meV per atom below the crystal."]}, "run_times": {"this_property": ["r²SCAN single point with band energies, 17 runs (8 atoms, 480 k-points): from 13 s (bands at 320 k-points) to 25 s (bands at 980 k-points) on 16 vCPUs, summing to 4.9 min.", "BoltzTraP2, band interpolation and Boltzmann transport, 3 runs (8 atoms, 5 bands): from 11 s (362 irreducible k-points) to 41 s (2,942 irreducible k-points) on 4 vCPUs (Intel Xeon), summing to 64 s.", "BoltzTraP2, band interpolation and Boltzmann transport (8 atoms, 5 bands, 7,982 irreducible k-points): 2.8 min on 32 vCPUs (AMD EPYC).", "Together these used 2.9 vCPU-hours."]}}